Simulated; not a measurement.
{"formula": "CaPtP", "space_group": "I4_1md", "property": "Bader charges", "method": {"name": "r²SCAN, with Bader's analysis of the density", "program": "our DFT code", "known_error": "In our tests on over 100 crystals, our DFT code's and VASP's mean charges of an element differed by 0.01 e in the median, and by about 0.3 e at most, in perchlorates, where our DFT code's match a calculation with all the electrons."}, "notes": ["Sites are numbered by element in the order of the structure's list, and are given only where an element's atoms differ by 0.05 e or more.", "A Bader charge is not an oxidation state: in a salt it's usually smaller, and in an alloy it also counts how the atoms share the space.", "Our own script averages the atoms' charges, and gives any maximum of the density on a bond between two like atoms of a non-metal or metalloid to those atoms.", "Electrons between the atoms, as in an electride, count as an atom's unless the density has a maximum there.", "The values leave out spin–orbit coupling."], "caution": "The crystal's structure or ground state is in some doubt; see the notes after the results.", "structure": {"cell": {"a": 4.113, "c": 41.848}, "sites": [["Ca", "4a", 0, 0, 0], ["Ca", "4a", 0, 0, 0.1668], ["Ca", "4a", 0, 0, 0.333], ["Pt", "4a", 0, 0, 0.5282], ["Pt", "4a", 0, 0, 0.6938], ["Pt", "4a", 0, 0, 0.8618], ["P", "4a", 0, 0, 0.4721], ["P", "4a", 0, 0, 0.6382], ["P", "4a", 0, 0, 0.8054]], "relaxed_in": "r²SCAN", "starting_structure": "a calculated one from the Open Quantum Materials Database"}, "values": {"mean_charges_e": {"Ca": 1.46, "Pt": -0.91, "P": -0.55}, "charges_of_unlike_sites_e": {"P1": -0.58, "P2": -0.5, "P3": -0.57}, "mean_basin_volumes_Å3": {"Ca": 12.9, "Pt": 25.2, "P": 20.8}}, "ground_state": {"method": "r²SCAN", "program": "our DFT code", "energy_above_hull_meV_per_atom": 22, "magnetic_order": "none"}, "notes_on_the_results": {"notes": ["The remaining notes are on the crystal's structure and ground state.", "The crystal lies 22 meV per atom above another structure of this formula, one from the Materials Project in space group Pmc2_1."]}, "run_times": {"this_property": ["Our DFT code, r²SCAN single point with Bader charges (18 atoms, 288 k-points): 41 s on 16 vCPUs (Intel Xeon)."]}}